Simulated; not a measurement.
{"formula": "GdY7O12", "space_group": "I2_12_12_1", "property": "vacancy", "of": {"defect": "Gd vacancy", "charge": 0}, "method": {"name": "r²SCAN supercell, relaxed in a fixed cell", "program": "dft", "known_error": "In 25 pure metals the vacancy's energy was 0.3 eV from the measured one on average and up to 1.1 eV off, and five vacancies other than O's in compounds with a gap were 0.2 to 1.1 eV too low; no alloy or metallic compound was checked, and of magnetic compounds only two oxides, whose O vacancies were 0.3 and 0.9 eV too high."}, "notes": ["It is in a ferromagnetic supercell of 80 atoms that repeats every 10.6 Å.", "In the compound the chemical potential of Gd is at most its element's, and wherever it is lower, the vacancy costs less by as much.", "Only the neutral defect was calculated, though in a crystal with a gap a charged one may cost less.", "The remaining notes are on the crystal's structure and ground state.", "The gap in r²SCAN is typically 20 to 30% too narrow, by our tests.", "r²SCAN can choose the wrong magnetic order, or give one to a crystal that really has none."], "caution": "Some of these results are doubtful; see the notes after them.", "structure": {"cell": {"a": 10.63, "b": 10.633, "c": 10.639}, "sites": [["Gd", "4c", 0, 0.25, 0.2181], ["Y", "4a", 0.2832, 0, 0.25], ["Y", "4a", 0.7816, 0, 0.25], ["Y", "4b", 0.25, 0.2167, 0], ["Y", "4b", 0.25, 0.7176, 0], ["Y", "4c", 0, 0.25, 0.7174], ["Y", "8d", 0.0007, 0.4998, 0.9988], ["O", "8d", 0.0982, 0.1408, 0.8698], ["O", "8d", 0.0996, 0.3608, 0.3718], ["O", "8d", 0.1297, 0.4012, 0.6414], ["O", "8d", 0.1307, 0.0963, 0.139], ["O", "8d", 0.1404, 0.13, 0.5985], ["O", "8d", 0.1423, 0.3706, 0.0979]], "relaxed_in": "r²SCAN", "starting_structure": "a guess, made by putting other elements into another crystal's structure, and relaxing or resizing it with learned potentials"}, "values": {"formation_energy_with_its_atom_put_in_its_element_eV": 13.49, "the_same_with_no_atom_moved_eV": 15.2, "element_as": "ferromagnetic hcp Gd (space group P6_3/mmc)", "change_of_net_moment_muB": -8.0}, "ground_state": {"method": "r²SCAN", "program": "dft", "energy_above_hull_meV_per_atom": 1, "magnetic_order": "ferromagnetic", "kind_of_order_is_decided_in_this_method": false}, "notes_on_the_results": {"notes": ["Relaxing moves the nearest atoms: 6 O by between 0.25 Å inwards and 0.32 Å outwards. That counts only the distance from the site, and the whole move is up to 0.96 Å. The distances that shorten by 0.4 Å or more, to under 3.6 Å, are 1 O–O from 3.17 to 1.33 Å, 2 O–Y from 4.00 to 3.45 Å, 4 O–Y from 4.23 to 3.46 Å and 4 O–O from 3.49 to 3.05 Å.", "The crystal's gap in r²SCAN is 4.41 eV, and the vacancy leaves 1.0 empty states in it, about 1.1 eV above the valence band. Its filled levels lie up to about 0.2 eV above the valence band.", "Many real oxides, nitrides and halides trap a hole on one or two anions beside a cation's vacancy, and a functional without exact exchange tends to spread it. So such a vacancy's empty levels may lie much deeper in the gap, and nothing here shows that it is a shallow acceptor.", "A learned potential (PET-OMat) gave DFT its first guess. It also pushed the atoms around this vacancy to look for other minima, and the lowest that it reached in that way led DFT to the form that counts. Such a search can miss a still lower one. Seven further starting structures for DFT had a new bond between two of the vacancy's anions, or one anion moved into the empty site. Those gave no clearly lower form. Also relaxed: the same site from a starting structure with bonded anions, 0.75 eV higher (its largest move is O's 1.67 Å and its shortest new contact is O–O at 1.37 Å); the same site from its first guess, 0.90 eV higher (its largest move is O's 0.35 Å); the same site from a starting structure with bonded anions, 1.01 eV higher (its largest move is O's 1.52 Å and its shortest new contact is O–O at 1.35 Å); the same site from a starting structure with bonded anions, 1.07 eV higher; the same site from a starting structure with an anion in the empty site, 2.62 eV higher.", "The remaining notes are on the crystal's structure and ground state.", "The magnetic order is undecided, since the lowest states are too close to rank with confidence.", "The gap depends on the order: in r²SCAN and on the same k-points, another state, with opposed spins and no net moment, has a gap that is 0.08 eV wider."]}, "run_times": {"this_property": ["The learned potential PET-OMat, relaxations of a supercell with a vacancy (79 atoms, 1 defect position): 53 s on 16 vCPUs (AMD EPYC).", "r²SCAN relaxation in a fixed cell, 11 runs (4 k-points, spin-polarised): from 38 s (80 atoms, 5 steps) to 2.9 min (79 atoms, 11 steps) on 16 vCPUs, summing to 18 min.", "r²SCAN single point, 3 runs (spin-polarised): from 38 s (79 atoms, 4 k-points) to 1.7 min (79 atoms, 3×3×3 k-mesh) on 16 vCPUs (AMD EPYC), summing to 3.1 min.", "r²SCAN single point (40 atoms, 2×2×2 k-mesh, spin-polarised): 32 s on 4 vCPUs (AMD EPYC).", "Together these used 5.9 vCPU-hours.", "Its runs, timed or not, include those on the perfect crystal, but not any shared ones behind its element's energy."]}}